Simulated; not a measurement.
{"formula": "Sr2YPaP4", "space_group": "P2/m", "property": "spin–orbit splittings at the band edges", "method": {"name": "r²SCAN with spin–orbit coupling", "program": "dft", "known_error": "In our tests on 11 semiconductors with no atom heavier than tellurium, r²SCAN's split-off energies were typically 5% under the measured ones (in Carrier and Wei, arXiv:cond-mat/0403409), while its gaps are usually too narrow, and its spin splittings have had only one test against measurement (Sakano et al., arXiv:1205.3005)."}, "notes": ["The bands, and so the gap, were made self-consistent with spin–orbit coupling, with no atom moved.", "The crystal has an inversion, which with time reversal keeps every level twofold, so no band's spins are split.", "Coordinates of k are in the reciprocal axes of the conventional cell.", "The remaining notes are on the crystal's structure and ground state.", "Few compounds of Pa have been made, so a missing competing phase is likelier than usual."], "caution": "The crystal's structure or ground state is in some doubt; see the notes after the results.", "values": {"r²SCAN_gap_without_the_coupling_eV": 0.57, "r²SCAN_gap_with_the_coupling_eV": 0.56, "valence_top_at": "zone-boundary point k = (0.5, 0, −0.5)", "conduction_bottom_at": "Γ", "valence_spin_splitting_meV": 0, "valence_spin_splitting_coefficient_α_eV_Å": 0, "conduction_spin_splitting_meV": 0, "conduction_spin_splitting_coefficient_α_eV_Å": 0}, "structure": {"cell": {"a": 7.118, "b": 4.158, "c": 7.325, "beta": 108.92}, "sites": [["Sr", "1a", 0, 0, 0], ["Sr", "1e", 0.5, 0.5, 0], ["Y", "1f", 0, 0.5, 0.5], ["Pa", "1g", 0.5, 0, 0.5], ["P", "2m", 0.2502, 0, 0.7182], ["P", "2n", 0.2687, 0.5, 0.284]], "relaxed_in": "r²SCAN+rVV10", "starting_structure": "a calculated one from the Alexandria database"}, "ground_state": {"method": "r²SCAN+rVV10", "program": "dft", "energy_above_hull_meV_per_atom": 8, "magnetic_order": "none"}, "notes_on_the_results": {"notes": ["Without the coupling, neither edge is a threefold level that lies clear of the other bands, so no split-off energy is given.", "The remaining notes are on the crystal's structure and ground state.", "At its size, the gap in r²SCAN+rVV10 is typically 20 to 40% too narrow, by our tests, and can be under half the real one."]}, "run_times": {"this_property": ["r²SCAN single point, 2 runs (8 atoms): 9 s (48 k-points) and 19 s (200 k-points) on 4 vCPUs (Intel Xeon).", "r²SCAN single point with band energies (8 atoms, 120 k-points, bands at 193 k-points): 15 s on 16 vCPUs (Intel Xeon).", "r²SCAN single point with band energies (8 atoms, 120 k-points, bands at 10 k-points): 12 s on 4 vCPUs (Intel Xeon).", "r²SCAN+SOC single point with band energies (8 atoms, 80 k-points, with a search for the band edges over many further k-points): 21 s on 16 vCPUs (Intel Xeon).", "Together these used 12 vCPU-minutes."]}}